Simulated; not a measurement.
{"formula": "BaCaZnP2", "space_group": "Cmc2_1", "property": "point defect", "of": {"defect": "Li on Zn's site"}, "method": {"name": "DD-RSH-CAM supercell at one k-point, with the atoms held where r²SCAN+rVV10 left them after a search in PBEsol, and corrected for its size", "program": "VASP 6.6.1, with our DFT code for the band gap and the permittivities, and pydefect 0.10.1 for the correction", "known_error": "Four deep acceptors' levels were 0.4 to 1.2 eV deeper than measured."}, "notes": ["Charges from +1 to −1 were calculated, in a supercell of 50 atoms whose images lie 10.9 Å apart. There, at one mean-value k-point, away from Γ, VASP relaxed ten defect structures with PBEsol, and then, with r²SCAN+rVV10, the best at each charge that the defect held. A relaxation stops, often at its first step in the second functional, once it is predicted to gain under 4 meV more in the first or 8 meV in the second, and that gain is counted. One that runs out of steps may have up to 50 meV left. The size correction (after Kumagai and Oba) uses a static permittivity of 15.6 to 18.4 by axis.", "Only the nearest neighbours are listed, so longer bonds may be left out.", "A shallow level's depth isn't the hybrid's own, since the model takes its mass and permittivity from the study in r²SCAN."], "caution": "Some of these results are doubtful; see the notes after them.", "structure": {"cell": {"a": 4.205, "b": 16.826, "c": 6.932}, "sites": [["Ba", "4a", 0, 0.2021, 0], ["Ca", "4a", 0, 0.0251, 0.2988], ["Zn", "4a", 0, 0.4114, 0.1404], ["P", "4a", 0, 0.1563, 0.5543], ["P", "4a", 0, 0.446, 0.5078]], "relaxed_in": "r²SCAN+rVV10", "starting_structure": "a calculated one from the Open Quantum Materials Database"}, "values": {"host_band_gap_eV": 1.27, "stable_charges": [0, -1], "transition_levels": [{"charges": "0/-1", "above_valence_band_eV": 0.03, "below_conduction_band_eV": 1.24, "kind": "shallow acceptor"}]}, "ground_state": {"method": "r²SCAN+rVV10", "program": "our DFT code", "energy_above_hull_meV_per_atom": 0, "magnetic_order": "none"}, "notes_on_the_results": {"notes": ["VASP then ran DD-RSH-CAM on two of the defect's structures and on the perfect cell, with the atoms held. Those are the states that were stable in r²SCAN or might become so, and the hybrid hasn't tested any other charge. The valence-band top is the perfect cell's highest level, moved by r²SCAN's step from its k-point to the true top, and the gap of 1.3 eV is DD-RSH-CAM's by our DFT code. DD-RSH-CAM's share of exact exchange falls from 100% at short range to 11% at long range, which is the inverse of the crystal's electronic permittivity, and is half way between at 0.4 Å.", "As the Fermi level rises through the gap, the defect's charge goes from 0 to −1. (0/−1) is shallow: no deeper state of its hole was found, and a hydrogen-like model with a calculated band mass of 0.6 free-electron masses binds it by roughly 0.028 eV. No positive state was found to be stable in the gap.", "Counting from the valence-band top, the study from r²SCAN+rVV10's energies, in HSE06's gap of 1.2 eV, has (0/−1) shallow, about 0.028 eV from the valence-band top by a hydrogen-like model.", "At a charge of −1, it has 4 P at 2.53 to 2.72 Å and 2 Ca at 3.03 Å, where Zn had 4 P at 2.46 to 2.61 Å and 2 Ca at 3.05 Å.", "In DD-RSH-CAM some of the charge is in a band at a charge of 0, so that state is left out.", "These further numbers aren't settled. A state at a charge of 0 isn't counted, since some of the charge is in a band. If it is counted, then by DD-RSH-CAM's own states, at 0 and −1, (0/−1) lies 0.18 eV above the valence-band top. The energy of so spread a hole depends on the cell. At its one k-point, the perfect crystal's highest filled level lies 0.11 eV below the valence-band top, and the hole gains up to 0.19 eV by exchange with itself.", "The remaining notes are on the crystal's structure and ground state.", "At its size, the gap in r²SCAN+rVV10 is typically 20 to 40% too narrow, by our tests, and can be under half the real one."]}, "run_times": {"this_property": ["Our DFT code, r²SCAN DFPT permittivity and Born charges with their ground state (10 atoms, 135 k-points, further k-points of its own for the field's response): 64 s on 16 vCPUs (AMD EPYC).", "Our DFT code, RPA@r²SCAN dielectric matrix at one q-point with its ground state (10 atoms, 4 k-points, 1,023 empty bands, 150 eV screening cutoff): 16 s on 16 vCPUs (AMD EPYC).", "Our DFT code, DD-RSH-CAM single point (10 atoms, 80 k-points): 2.8 min on 16 vCPUs (Intel Xeon).", "Our DFT code, r²SCAN single point, 2 runs (10 atoms): 11 s (48 k-points) and 21 s (162 k-points) on 4 vCPUs (AMD EPYC).", "Our DFT code, r²SCAN single point with band energies (10 atoms, 135 k-points, bands at 99 k-points): 15 s on 16 vCPUs (AMD EPYC).", "Our DFT code, r²SCAN single point with band energies (10 atoms, 135 k-points, bands at 8 k-points): 18 s on 4 vCPUs (AMD EPYC).", "Our DFT code, HSE06 single point (10 atoms, 80 k-points): 99 s on 16 vCPUs (AMD EPYC).", "Our DFT code, r²SCAN single point with band energies (10 atoms, 135 k-points, bands at 4 k-points): 17 s on 4 vCPUs (AMD EPYC).", "Our DFT code, r²SCAN DFPT Γ-point phonons, permittivity and Born charges with their ground state (10 atoms, 135 k-points, further k-points of its own for the field's response): 72 s on 16 vCPUs (AMD EPYC).", "pydefect, finite-size charge corrections, 10 runs: 1 to 2 s each on 4 vCPUs (AMD EPYC), summing to 15 s.", "Its runs, timed or not, include those on the perfect crystal, and the semilocal search for the defect's structures."]}}